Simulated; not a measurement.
{"formula": "ZrTiO4", "space_group": "P2/c", "property": "point defect", "of": {"defect": "Zr on Ti's site"}, "method": {"name": "HSE06 supercell at one k-point, with the atoms held where r²SCAN left them after a search in PBEsol, and corrected for its size", "program": "VASP 6.6.1, with our DFT code for the band gap and the permittivities, and pydefect 0.10.1 for the correction"}, "notes": ["Charges from +2 to −2 were calculated, in a supercell of 96 atoms whose images lie 10.4 Å apart. There, at one mean-value k-point, away from Γ, VASP relaxed 16 defect structures with PBEsol, and then, with r²SCAN, the best at each charge that the defect held. A relaxation stops, often at its first step in the second functional, once it is predicted to gain under 4 meV more in the first or 8 meV in the second, and that gain is counted. One that runs out of steps may have up to 50 meV left. The size correction (after Kumagai and Oba) uses a static permittivity of 20 to 43 by axis.", "Where Zr has a partly filled d or f shell, its levels are less sure, since its structures and spins come from semilocal functionals, and a hybrid too can misplace such a shell.", "An electron that might trap itself beside it wasn't sought. This Zr has no valence electron left to give once the defect's charge is 0, so at +2 the further holes are on the host's atoms. Only the nearest neighbours are listed, so longer bonds may be left out.", "The remaining notes are on the crystal's structure and ground state.", "In a wide-gap oxide of Ti, V, Nb, Ta, Mo or W, the gap in r²SCAN is typically 0 to 15% below the measured edge of absorption, by our tests."], "caution": "Some of these results are doubtful; see the notes after them.", "structure": {"cell": {"a": 4.901, "b": 5.186, "c": 5.047, "beta": 97.34}, "sites": [["Zr", "2e", 0, 0.237, 0.25], ["Ti", "2f", 0.5, 0.6948, 0.25], ["O", "4g", 0.239, 0.0776, 0.5915], ["O", "4g", 0.2558, 0.4355, 0.9941]], "relaxed_in": "r²SCAN", "starting_structure": "a calculated one from the Alexandria database"}, "values": {"host_band_gap_eV": 4.74, "stable_charges": [2, 0], "transition_levels": [{"charges": "+2/0", "above_valence_band_eV": 0.63, "below_conduction_band_eV": 4.11}]}, "ground_state": {"method": "r²SCAN", "program": "our DFT code", "energy_above_hull_meV_per_atom": 5, "magnetic_order": "none"}, "notes_on_the_results": {"notes": ["VASP then ran HSE06 on three of the defect's structures and on the perfect cell, with the atoms held. Those are the states that were stable in r²SCAN or might become so, with any other spin that lay lowest in PBEsol but that neither of the two could hold, and the hybrid hasn't tested any other charge. The valence-band top is the perfect cell's highest level, moved by r²SCAN's step from its k-point to the true top, and the gap of 4.7 eV is HSE06's by our DFT code.", "As the Fermi level rises through the gap, the defect's charge goes from +2 to 0. (+2/0) lies 0.63 eV above the valence-band top and 4.11 eV below the conduction-band bottom. It takes more than one electron at once (negative U), and there the charge +1 lies 0.18 eV higher. No negative state was found to be stable in the gap.", "Counting from the valence-band top, the study from r²SCAN's energies, in the same gap, has (+2/0) at 0.54 eV.", "At a charge of 0, it has 6 O at 1.97 to 2.21 Å, where Ti had 6 O at 1.85 to 2.12 Å. At a charge of +2, it has 7 O at 1.94 to 2.30 Å, where Ti had 6 O at 1.85 to 2.12 Å, and lies 0.4 Å off the site, and 2 O atoms have moved 0.6 to 0.8 Å off their sites, and two O have formed a bond of 1.49 Å.", "At a charge of +2, HSE06 leaves a force of 1.0 eV/Å, net of any in the perfect cell, on an atom, so that state might gain up to some tenths of an eV by relaxing.", "In the study in r²SCAN, the last hole at a charge of +2 is bound hardly more deeply, if at all, than one that traps itself in the perfect crystal, which gains 0.42 eV with its self-interaction avoided. So it may belong or pass to the host, and that charge may not be stable. In such a compound of Ti, HSE06's gap may be too wide as well as too narrow, and the levels' depths err with it."], "on_the_method": {"known_error": "This sort of defect wasn't checked systematically, but donors' levels deeper than 0.1 eV were 0.3 eV from measured ones on average, and anion vacancies' 0.5 eV."}}, "run_times": {"this_property": ["Our DFT code, r²SCAN single point (12 atoms, 90 k-points): 8 s on 4 vCPUs (AMD EPYC).", "Our DFT code, HSE06 single point with band energies (12 atoms, 40 k-points, bands at 6 k-points): 50 s on 16 vCPUs (AMD EPYC).", "Our DFT code, r²SCAN single point with band energies (12 atoms, 160 k-points, bands at 4 k-points): 12 s on 4 vCPUs (AMD EPYC).", "Our DFT code, r²SCAN DFPT Γ-point phonons, permittivity and Born charges with their ground state (12 atoms, 90 k-points, further k-points of its own for the field's response): 20 s on 16 vCPUs (AMD EPYC).", "pydefect, finite-size charge corrections, 21 runs: 3 to 7 s each on 4 vCPUs, summing to 74 s.", "Its runs, timed or not, include those on the perfect crystal, and the semilocal search for the defect's structures."]}}